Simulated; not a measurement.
{"formula": "LaYZr2", "space_group": "P4mm", "property": "magnetic moments under pressure", "method": {"name": "r²SCAN, from cells of slightly less and more volume with the shape and atoms relaxed, at 0 K", "program": "dft", "known_error": "In our tests of r²SCAN on three strongly magnetic metals, the net moment's fall with pressure was within 12% of the measured one in two of them, but three times too small in YFe₂, and in 29 crystals whose d ln m/d ln V was 1 or more, another meta-GGA found no magnetic order in half, and typically differed by a factor of two in the rest."}, "caution": "The crystal's structure or ground state is in some doubt; see the notes after the results.", "values": {"log_moment_slope_with_log_volume": null, "hydrostatic_bulk_modulus_GPa": 35.3}, "structure": {"cell": {"a": 3.889, "c": 7.787}, "sites": [["La", "1a", 0, 0, 0], ["Y", "1b", 0.5, 0.5, 0.3308], ["Zr", "1a", 0, 0, 0.5746], ["Zr", "1b", 0.5, 0.5, 0.7383]], "relaxed_in": "r²SCAN", "starting_structure": "a calculated one from the Alexandria database"}, "ground_state": {"method": "r²SCAN", "program": "dft", "energy_above_hull_meV_per_atom": 147, "magnetic_order": "antiferromagnetic", "kind_of_order_is_decided_in_this_method": false}, "notes_on_the_results": {"notes": ["With 2% less and more volume (steps of 0.02 in ln V), and the shape and atoms relaxed, in the same magnetic order, the pressure changes by +0.71 and −0.70 GPa, which is a bulk modulus of 35.3 GPa. Each 1% of volume changes a by 0.13% and c by 0.74%.", "The moments are lost when squeezed, so no slope is given. From the squeezed cell to the stretched one, the integral of the spin density's size is 0.000, 0.122 and 0.175 μB per atom.", "The remaining notes are on the crystal's structure and ground state.", "The magnetic order is undecided, since the lowest states are too close to rank with confidence. Only some starts reach its moments, and DFT often gives such a metal moments that the real one lacks, so this one's may not be real."]}, "run_times": {"this_property": ["r²SCAN relaxation in a fixed cell, 10 runs (8 atoms, 400 k-points, spin-polarised): from 87 s (1 step) to 5.4 min (4 steps) on 16 vCPUs (Intel Xeon), summing to 31 min."]}}